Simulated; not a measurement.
{"title": "First ligand exchange, on α-cristobalite SiO₂(101) with 4.9 single silanols per nm²: V(NEtMe)₄ binds at O–H and loses NEtMe as HNEtMe", "sort": "first ligand exchange", "process": "Steps of this sort occur in a precursor's half-cycle of atomic layer deposition. These molecules and this surface are one of many combinations that were calculated for comparison, and need not be a working process.", "equation": "O–H* + V(NEtMe)₄ → O–V(NEtMe)₃* + HNEtMe", "notation": "A star marks what is bound to the surface. NEtMe is ethylmethylamido.", "surface": "α-cristobalite SiO₂(101) with 4.9 single silanols per nm²", "molecules": ["V(NEtMe)₄, tetrakis(ethylmethylamido)vanadium", "HNEtMe, ethylmethylamine"], "series": [{"series": "on α-cristobalite SiO₂(101) with 4.9 single silanols per nm²: M(NEtMe)₄ binds at O–H and loses NEtMe as HNEtMe", "what_changes": "the central atom M", "here": "V"}, {"series": "on α-cristobalite SiO₂(101) with 4.9 single silanols per nm²: VL₄ binds at O–H and loses L as HL", "what_changes": "the ligand L", "here": "NEtMe"}], "method": {"slab": "The slab was cut from the bulk crystal, with two sheets of tetrahedra. Its lowest layers are held at the bulk's places, and their cut bonds are capped with H. Its top was annealed with the learned potential PET-MAD-S 1.6, and r²SCAN+rVV10 then chose among several forms. The cell has r²SCAN+rVV10's own lattice constants. For this record DFT relaxed all but the 40 held atoms of the slab's 112 (Si₃₂H₁₆O₆₄), in a periodic cell of 12.86 by 12.86 Å at 99° (1.63 nm²) that is 30 Å high.", "dft": "Plane-wave PAW DFT in our DFT code, with a cutoff of 540 eV (around which the plane waves fade out), the Γ point alone, Gaussian smearing of 0.01 eV and a dipole correction. Each gas is one molecule in a box, at the same cutoff. Structures were converged on r²SCAN+rVV10's own forces, to 0.03 eV/Å unless a doubt says otherwise, by our optimiser, in which a learned potential only chooses the next point. Each energy is then a single point with a search for lower electronic states, magnetic ones included. The values in HSE06-D3(BJ), rev-vdW-DF2, RPBE and ωB97M-V are such single points on r²SCAN+rVV10's structures, and not those methods' own minima or saddles. RPBE has no dispersion term, so can put a state that dispersion binds, as it does a large adsorbed molecule, far too high.", "search": "Paths were searched with the potential PET-MAD (PET-MAD-S 1.6, learned from r²SCAN without spin), with D3(BJ) added. From 16 choices of reacting atoms it relaxed 224 poses with the bonds half made, tried to climb from 33 of them to saddles, and drove the bonds from 20 other starts, and found 32 paths, repeats included. The choices were of these sorts: at an OH bonded to one Si, with that group's own hydrogen; at an OH bonded to one Si, with the proton of a neighbour, an OH bonded to one Si; at an OH bonded to one Si, with that group's own hydrogen, from a start that also touches an OH bonded to one Si. A second learned potential made 184 further searches for saddles and relaxed 200 poses of the adsorbed gas. 5 of the lowest paths were then tried in DFT. The record gives one that runs downhill from the gas if there is one, and otherwise the lowest, preferring those without side reactions. Each saddle has a negative curvature in DFT, and was followed down on both sides. A lower path, or another reaction altogether, may exist. Any barrier between the gas and the path's start wasn't searched for in DFT.", "zero_point_terms": "They are harmonic, from the vibrations of 17 atoms at and around the reacting bonds, with all the others held. Each is for r²SCAN+rVV10's own states, and needn't suit a method whose value is between others. None is given for a value whose free molecule isn't wholly among those atoms."}, "known_errors": ["This sort of step missed our check against measurements. Against 4 measured apparent activation energies, of silanes with silica's OH and of water with Al–CH₃, with zero-point terms added, r²SCAN+rVV10 was off by 0.27 eV on average (31% of their mean size), and too low in 2. On the same structures the error was 0.26 eV (30%) in HSE06-D3(BJ), 0.28 eV (33%) in rev-vdW-DF2, 0.48 eV (56%) in RPBE. Of 5 differences over 0.3 eV between those cases, r²SCAN+rVV10 had the right sign in 3, and was off by 0.45 eV (55%) on average. One reference was measured in supercritical CO₂, and one is our slope through two measured rates. No barrier of a metal precursor, or on a nitride, was checked. As a rough test of energies, one molecule's ligand exchanges in r²SCAN+rVV10 released this share of a whole cycle's measured heat, which includes the film's condensation: 72% for Al₂O₃.", "In 97 random steps of this kind, searched with one potential, a second search with twice the tries found a path more than 0.1 eV lower, or one with no barrier, in 16, where barriers averaged 0.9 eV. Three slower ones hadn't ended, and neither search can find a mechanism that wasn't among its routes.", "On our structures, mostly of non-metals, VASP's single points repeated 133 of r²SCAN+rVV10's barriers to 0.008 eV on average (1% of their mean size), and 159 reaction energies to 0.012 eV (1%). A finer k-mesh moved such values by under 0.01 eV on average (under 1%), and by 0.17 eV at most.", "Energies are electronic ones, extrapolated to no smearing, with no zero-point, thermal or entropy terms and no spin–orbit coupling. They hold for this slab and coverage, and the slab's size wasn't varied for this case."], "doubts": ["Some of these results are doubtful; see the notes after them."], "reacting_bonds": {"site_and_mechanism": "at an OH bonded to one Si, with that group's own hydrogen", "bonds_to_form": ["H109–N128", "V113–O105"], "bonds_to_break": ["O105–H109"], "bonds_free_to_break_or_stay": ["V113–N128"]}, "outcome": "One saddle was found on the path. The path's largest rise is from the path's end to the products apart.", "values": [{"quantity": "barrier, for a later part of the step", "definition": "The energy of the saddle less that of the path's start. In RPBE, another of the path's saddles or minima gives a larger value, which is the one given.", "eV": {"r²SCAN+rVV10": 0.08, "HSE06-D3(BJ)": 0.13, "rev-vdW-DF2": 0.13, "RPBE": 0.4, "ωB97M-V": 0.06}, "agreement": "The slab's 4 methods with dispersion span 0.07 eV.", "zero_point_term_to_add_eV": {"r²SCAN+rVV10": 0.0}}, {"quantity": "saddle's energy from the gas, for a later part of the step", "definition": "The energy of the saddle less that of the reactants apart. It's negative where the saddle lies below the gas's level.", "eV": {"r²SCAN+rVV10": -1.18, "HSE06-D3(BJ)": -1.15, "rev-vdW-DF2": -1.06, "RPBE": 0.76, "ωB97M-V": -1.23}, "agreement": "The slab's 4 methods with dispersion agree on the sign, and span 0.17 eV, or 14% of r²SCAN+rVV10's value. RPBE, without dispersion, has the opposite sign to r²SCAN+rVV10."}, {"quantity": "reverse barrier, for a part of the step, with further reactions", "definition": "The energy of the saddle less that of the path's end. It isn't that of the equation as written, since other bonds have changed too (in the path's end, H102–N116 formed).", "eV": {"r²SCAN+rVV10": 0.79, "HSE06-D3(BJ)": 0.71, "rev-vdW-DF2": 0.71, "RPBE": 0.27, "ωB97M-V": 0.8}, "agreement": "The slab's 4 methods with dispersion span 0.09 eV, or 11% of r²SCAN+rVV10's value.", "zero_point_term_to_add_eV": {"r²SCAN+rVV10": -0.08}}, {"quantity": "largest rise, with further reactions", "definition": "Each method's own largest rise from one state to a later one, between the reactants and the products, among the states that it calculated. In r²SCAN+rVV10 it's from the path's end to the products apart. It isn't that of the equation as written, since other bonds have changed too (in the surface after the step, H102–N116 formed; in the path's end, H102–N116 formed).", "eV": {"r²SCAN+rVV10": 0.65, "HSE06-D3(BJ)": 0.5, "rev-vdW-DF2": 0.54, "RPBE": 0.76, "ωB97M-V": 0.74}, "agreement": "The slab's 4 methods with dispersion span 0.24 eV, or 37% of r²SCAN+rVV10's value."}, {"quantity": "adsorption energy", "definition": "The energy of the adsorbed complex less that of the reactants apart. It's negative where the gas binds, before it reacts. Only places near the reacting sites were searched.", "eV": {"r²SCAN+rVV10": -1.07, "HSE06-D3(BJ)": -1.08, "rev-vdW-DF2": -0.93, "RPBE": 0.35, "ωB97M-V": -1.04}, "agreement": "The slab's 4 methods with dispersion agree on the sign, and span 0.15 eV, or 14% of r²SCAN+rVV10's value. RPBE, without dispersion, has the opposite sign to r²SCAN+rVV10."}, {"quantity": "reaction energy, with further reactions", "definition": "The energy of the products apart less that of the reactants apart. It's negative where the step releases energy. The surface after was relaxed from this path's end, and may not be in its lowest form. It isn't that of the equation as written, since other bonds have changed too (in the surface after the step, H102–N116 formed).", "eV": {"r²SCAN+rVV10": -1.32, "HSE06-D3(BJ)": -1.35, "rev-vdW-DF2": -1.22, "RPBE": -0.3, "ωB97M-V": -1.3}, "agreement": "The slab's 4 methods with dispersion agree on the sign, and span 0.13 eV, or 10% of r²SCAN+rVV10's value. RPBE, without dispersion, has the same sign as r²SCAN+rVV10."}, {"quantity": "reaction energy to the lowest product found", "definition": "The same equation's energy, to the lowest product of a separate search over sites and conformers, which a learned potential proposed and DFT relaxed. No path to that product was calculated. This case's series take this value. Its route or site, before it relaxed: at an OH bonded to one Si, with that group's own hydrogen. In it O98 is bonded to Si74 and V113; V113 is bonded to O98, N152, N140 and N116.", "eV": {"r²SCAN+rVV10": -1.45, "HSE06-D3(BJ)": -1.53, "rev-vdW-DF2": -1.31, "RPBE": -0.43, "ωB97M-V": -1.47}, "agreement": "The slab's 4 methods with dispersion agree on the sign, and span 0.22 eV, or 15% of r²SCAN+rVV10's value. RPBE, without dispersion, has the same sign as r²SCAN+rVV10."}, {"quantity": "reaction energy before anything leaves, with further reactions", "definition": "The energy of the path's end less that of the reactants apart. It isn't that of the equation as written, since other bonds have changed too (in the path's end, H102–N116 formed).", "eV": {"r²SCAN+rVV10": -1.97, "HSE06-D3(BJ)": -1.86, "rev-vdW-DF2": -1.76, "RPBE": 0.48, "ωB97M-V": -2.03}, "agreement": "The slab's 4 methods with dispersion agree on the sign, and span 0.27 eV, or 14% of r²SCAN+rVV10's value. RPBE, without dispersion, has the opposite sign to r²SCAN+rVV10."}, {"quantity": "desorption energy of what leaves, with further reactions", "definition": "The energy of the products apart less that of the path's end. It includes the surface's relaxation afterwards, and no barrier to it was searched for. It isn't that of the equation as written, since other bonds have changed too (in the surface after the step, H102–N116 formed; in the path's end, H102–N116 formed).", "eV": {"r²SCAN+rVV10": 0.65, "HSE06-D3(BJ)": 0.5, "rev-vdW-DF2": 0.54, "RPBE": -0.78, "ωB97M-V": 0.74}, "agreement": "The slab's 4 methods with dispersion agree on the sign, and span 0.24 eV, or 37% of r²SCAN+rVV10's value. RPBE, without dispersion, has the opposite sign to r²SCAN+rVV10."}], "notes": ["No rate is given, since the barrier or the vibrations that were calculated don't support one."], "states": {"about": "All of these are r²SCAN+rVV10's, unless a key names another method. An atom's number is its place in the cell, and a bonded neighbour is any atom within about 1.3 times the sum of the covalent radii, which at a saddle can be a mere contact. Energies count from the surface before the step, with any arriving gas far away. An imaginary wavenumber is from DFT's curvature along a direction that the optimiser's model gave, so its size is a lower limit. Stiff vibrations are the harmonic ones above 1300 cm⁻¹, of the atoms around the reacting bonds alone. Atoms' moments are Hirshfeld's. A slab's gap and edges are those of the whole thin slab at its k-points, surface states and underside included, so they aren't the material's own. Where a molecule has no bound empty level, its LUMO is a state of its box. The dipole is the whole cell's, and is positive where its positive end is on top.", "in_order": [{"state": "the surface before the step", "is": "a minimum", "lengths_Å": {"O105–H109": 0.96}, "stiff_vibrations_per_cm": [3733, 3803], "bonded_neighbours_Å": {"O105": "H109 0.96, Si81 1.63", "H109": "O105 0.96"}, "bader_charges_e": {"O105": -1.45, "H109": 0.62}, "gap_eV": {"r²SCAN+rVV10": 6.72, "HSE06-D3(BJ)": 7.77}, "band_edges_from_the_vacuum_eV": {"r²SCAN+rVV10": {"highest_filled": -8.31, "lowest_empty": -1.59}, "HSE06-D3(BJ)": {"highest_filled": -9.17, "lowest_empty": -1.4}}, "dipole_e_Å": -0.08}, {"state": "the arriving gas", "is": "a molecule of VC₁₂H₃₂N₄", "lengths_Å": {"V113–N128": 1.87}, "bonded_neighbours_Å": {"V113": "N152 1.87, N128 1.87, N140 1.87, N116 1.87", "N128": "C129 1.45, C127 1.45, V113 1.87"}, "bader_charges_e": {"V113": 1.9, "N128": -1.17}, "moments_muB": {"molecule": 1.0, "V113": 1.03}, "homo_lumo_gap_eV": {"r²SCAN+rVV10": 2.44, "HSE06-D3(BJ)": 4.16}}, {"state": "the adsorbed complex", "is": "a minimum off the path, the lowest that was found with the gas whole, which may lie at another site", "energy_eV": -1.07, "lengths_Å": {"V113–N128": 1.94, "N128–H102": 1.59, "V113–H102": 2.85}, "bonded_neighbours_Å": {"H102": "O98 1.04", "V113": "N140 1.85, N152 1.85, N116 1.86, N128 1.94", "N128": "C129 1.47, C127 1.47, V113 1.94"}, "bader_charges_e": {"H102": 0.61, "V113": 1.89, "N128": -1.18, "sum over the atoms from the gas": 0.12}, "moments_muB": {"cell": 1.0, "V113": 1.04}, "gap_eV": {"r²SCAN+rVV10": 2.33, "HSE06-D3(BJ)": 3.9}, "dipole_e_Å": 0.58}, {"state": "the path's start", "is": "a minimum", "energy_eV": -1.26, "lengths_Å": {"H109–N128": 1.07, "V113–O105": 3.54, "O105–H109": 1.59, "V113–N128": 2.06}, "bonded_neighbours_Å": {"O105": "Si81 1.58", "H109": "N128 1.07", "V113": "N140 1.83, N116 1.84, N152 1.86, N128 2.06", "N128": "H109 1.07, C129 1.48, C127 1.49, V113 2.06"}, "bader_charges_e": {"O105": -1.58, "H109": 0.51, "V113": 1.88, "N128": -1.18, "sum over the atoms from the gas": 0.36}, "moments_muB": {"cell": 1.0, "V113": 1.04}, "gap_eV": {"r²SCAN+rVV10": 1.95, "HSE06-D3(BJ)": 3.55}, "dipole_e_Å": 1.04}, {"state": "the saddle", "is": "a saddle", "energy_eV": -1.18, "lengths_Å": {"H109–N128": 1.04, "V113–O105": 2.78, "O105–H109": 1.75, "V113–N128": 2.1}, "angles_deg": {"O105–H109–N128": 144, "V113–N128–H109": 93, "H109–O105–V113": 59, "N128–V113–O105": 64}, "imaginary_wavenumber_per_cm": 47, "bonded_neighbours_Å": {"O105": "Si81 1.58", "H109": "N128 1.04", "V113": "N140 1.84, N116 1.86, N152 1.86, N128 2.10", "N128": "H109 1.04, C129 1.47, C127 1.49, V113 2.10"}, "bader_charges_e": {"O105": -1.59, "H109": 0.47, "V113": 1.89, "N128": -1.16}, "moments_muB": {"cell": 1.0, "V113": 1.04}, "gap_eV": {"r²SCAN+rVV10": 1.69, "HSE06-D3(BJ)": 3.14}, "dipole_e_Å": 0.86}, {"state": "the path's end", "is": "a minimum", "energy_eV": -1.97, "lengths_Å": {"H109–N128": 1.02, "V113–O105": 1.89, "O105–H109": 2.13, "V113–N128": 2.32}, "bonded_neighbours_Å": {"O105": "Si81 1.61, V113 1.89", "H109": "N128 1.02", "V113": "N140 1.82, N152 1.88, N116 2.15, N128 2.32, O105 1.89", "N128": "H109 1.02, C129 1.47, C127 1.49, V113 2.32"}, "bader_charges_e": {"O105": -1.49, "H109": 0.4, "V113": 1.95, "N128": -1.08}, "moments_muB": {"cell": 1.0, "V113": 1.13}, "gap_eV": {"r²SCAN+rVV10": 1.81, "HSE06-D3(BJ)": 3.59}, "dipole_e_Å": 1.33, "other_bonds_since_the_reactants": "H102–N116 formed, and O98–H102 parted"}, {"state": "the surface after the step", "is": "a minimum", "lengths_Å": {"V113–O105": 1.81}, "stiff_vibrations_per_cm": [1345, 1537, 1947], "bonded_neighbours_Å": {"O105": "Si81 1.63, V113 1.81", "V113": "O105 1.81, N140 1.82, N152 1.83, N116 2.02"}, "bader_charges_e": {"O105": -1.44, "V113": 1.94}, "moments_muB": {"cell": 1.0, "V113": 1.04}, "gap_eV": {"r²SCAN+rVV10": 1.99, "HSE06-D3(BJ)": 3.83}, "band_edges_from_the_vacuum_eV": {"r²SCAN+rVV10": {"highest_filled": -4.62, "lowest_empty": -2.63}, "HSE06-D3(BJ)": {"highest_filled": -6.01, "lowest_empty": -2.18}}, "dipole_e_Å": 1.2, "other_bonds_since_the_reactants": "H102–N116 formed, and O98–H102 parted"}, {"state": "the leaving gas", "is": "a molecule of C₃H₉N", "lengths_Å": {"H109–N128": 1.01}, "bonded_neighbours_Å": {"H109": "N128 1.01", "N128": "H109 1.01, C129 1.45, C127 1.45"}, "bader_charges_e": {"H109": 0.33, "N128": -1.03}, "homo_lumo_gap_eV": {"r²SCAN+rVV10": 5.15, "HSE06-D3(BJ)": 5.6}}]}, "structures": {"about": "Positions in Å of the reacting groups and the atoms that hold them, with the vacuum along +z. The slab is periodic in its plane, so two bonded atoms may be printed a cell apart. The minima and saddles are r²SCAN+rVV10's.", "the path's start": "Si81 4.95 12.17 12.78; H102 2.60 11.30 14.05; O105 4.64 11.31 14.07; H109 5.82 11.38 15.14; V113 5.60 12.81 17.13; C114 1.73 13.84 17.52; C115 2.99 13.31 18.20; N116 3.81 12.43 17.37; C117 3.19 11.16 17.07; H118 1.97 14.41 16.62; H119 1.06 13.03 17.24; H120 1.19 14.49 18.20; H121 2.72 12.78 19.13; H122 3.62 14.16 18.50; H123 3.79 10.59 16.36; H124 3.02 10.56 17.98; H125 2.21 11.30 16.58; C126 9.01 11.82 16.25; C127 7.82 11.88 15.32; N128 6.54 11.44 15.93; C129 6.65 10.08 16.50; H130 9.85 12.33 15.79; H131 9.31 10.79 16.45; H132 8.79 12.30 17.21; H133 7.66 12.90 14.95; H134 8.00 11.27 14.43; H135 5.65 9.71 16.76; H136 7.27 10.09 17.40; H137 7.08 9.40 15.77; C138 4.14 16.31 15.87; C139 4.65 14.97 15.34; N140 5.67 14.38 16.20; C141 6.93 15.10 16.22; H142 3.79 16.21 16.90; H143 4.91 17.08 15.83; H144 3.30 16.65 15.26; H145 5.06 15.10 14.33; H146 3.83 14.26 15.26; H147 7.69 14.55 16.78; H148 6.83 16.09 16.67; H149 7.31 15.24 15.20; C150 8.36 13.91 19.89; C151 6.88 14.02 19.52; N152 6.36 12.85 18.83; C153 6.19 11.69 19.68; H154 8.67 14.81 20.43; H155 8.55 13.06 20.54; H156 8.97 13.82 19.00; H157 6.72 14.89 18.89; H158 6.29 14.18 20.44; H159 5.64 10.90 19.15; H160 7.15 11.25 19.99; H161 5.63 11.94 20.58", "the saddle": "Si81 4.97 12.18 12.82; H102 2.56 11.35 14.07; O105 4.65 11.39 14.16; H109 6.17 11.00 14.92; V113 5.29 12.34 16.70; C114 1.36 13.12 17.24; C115 2.65 12.65 17.90; N116 3.51 11.89 17.01; C117 3.08 10.53 16.79; H118 1.57 13.84 16.45; H119 0.80 12.28 16.80; H120 0.71 13.60 17.98; H121 2.41 12.04 18.79; H122 3.20 13.52 18.26; H123 3.77 10.01 16.11; H124 3.00 9.96 17.72; H125 2.10 10.50 16.29; C126 8.98 11.88 16.61; C127 8.04 11.72 15.44; N128 6.73 11.11 15.79; C129 6.85 9.80 16.44; H130 9.83 12.49 16.31; H131 9.37 10.92 16.95; H132 8.48 12.36 17.46; H133 7.83 12.68 14.96; H134 8.51 11.09 14.67; H135 5.87 9.34 16.52; H136 7.28 9.90 17.43; H137 7.49 9.14 15.84; C138 3.80 15.91 15.93; C139 4.37 14.69 15.22; N140 5.43 14.03 15.98; C141 6.63 14.82 16.12; H142 3.49 15.65 16.95; H143 4.52 16.72 15.99; H144 2.93 16.28 15.40; H145 4.76 14.99 14.23; H146 3.58 13.96 15.04; H147 7.38 14.28 16.70; H148 6.44 15.78 16.63; H149 7.05 15.05 15.14; C150 7.43 13.96 19.83; C151 6.05 13.78 19.19; N152 5.90 12.55 18.44; C153 5.83 11.38 19.30; H154 7.46 14.89 20.39; H155 7.66 13.15 20.51; H156 8.21 14.00 19.07; H157 5.84 14.62 18.53; H158 5.29 13.81 19.99; H159 5.44 10.52 18.75; H160 6.81 11.09 19.70; H161 5.15 11.56 20.15", "the path's end": "Si81 5.02 12.18 12.75; H102 2.47 11.85 14.96; O105 4.90 11.42 14.17; H109 6.98 11.29 14.59; V113 4.97 12.02 15.96; C114 0.52 12.09 16.81; C115 2.02 12.39 16.88; N116 2.85 11.65 15.91; C117 2.62 10.19 16.02; H118 0.16 12.18 15.78; H119 0.30 11.08 17.16; H120 -0.01 12.79 17.44; H121 2.40 12.18 17.88; H122 2.18 13.45 16.69; H123 3.38 9.65 15.44; H124 2.67 9.88 17.06; H125 1.65 9.93 15.60; C126 9.15 12.81 16.62; C127 8.35 12.53 15.36; N128 7.21 11.59 15.54; C129 7.64 10.38 16.26; H130 9.86 13.61 16.40; H131 9.71 11.94 16.95; H132 8.53 13.14 17.46; H133 7.95 13.45 14.94; H134 9.02 12.11 14.61; H135 6.92 9.58 16.10; H136 7.71 10.59 17.33; H137 8.61 10.02 15.89; C138 3.45 15.81 16.03; C139 4.03 14.66 15.22; N140 5.00 13.85 15.95; C141 6.10 14.63 16.48; H142 3.10 15.47 17.01; H143 4.19 16.61 16.18; H144 2.61 16.24 15.49; H145 4.53 15.06 14.32; H146 3.23 14.02 14.86; H147 6.84 13.98 16.94; H148 5.74 15.33 17.24; H149 6.58 15.22 15.68; C150 6.30 12.48 19.76; C151 5.02 12.47 18.92; N152 5.07 11.56 17.77; C153 5.08 10.17 18.18; H154 6.21 13.21 20.56; H155 6.49 11.51 20.22; H156 7.16 12.74 19.14; H157 4.82 13.47 18.55; H158 4.17 12.18 19.56; H159 5.01 9.51 17.31; H160 5.99 9.90 18.72; H161 4.23 9.95 18.84"}, "notes_on_the_results": {"doubts": ["At the path's start O105–H109 parted already. No saddle was located for that, and one may lie higher.", "By the path's end, H102–N116 formed, and O98–H102 parted too. The equation doesn't show that, and the energies include it.", "One of the potential's lowest adsorbed complexes reacted as DFT relaxed it, by this step or another, so there may be a way with no barrier, or a deeper well before the saddle.", "The barrier counts from the path's start, in which a bond has already changed, and which lies 0.19 eV below the whole adsorbed gas."]}, "run_times": ["search for the step's paths with the learned potential PET-MAD and D3(BJ) (161 atoms): 8,812 s on 16 vCPUs (AMD EPYC).", "first guesses at the step's saddles with the learned potential PET-MAD and D3(BJ) (161 atoms): 520 s on 16 vCPUs (Intel Xeon).", "searches for saddles and their ends with a learned potential, and not DFT, 3 runs (161 atoms): 22 to 267 s each on one shared H100.", "turning groups about their bonds, with no energies: 4 s on 4 vCPUs (AMD EPYC).", "relaxations with a learned potential, and not DFT, 2 runs (148 to 161 atoms): 49 to 75 s each on one shared H100.", "checks of the proposed structures with the learned potential PET-MAD and D3(BJ), 2 runs (161 atoms): 119 to 591 s each on 8 vCPUs (Intel Xeon).", "r²SCAN+rVV10 relaxation in our DFT code, with the learned potential PET-MAD choosing the steps, 10 runs (112 to 161 atoms): 39 to 1,326 s each on 16 vCPUs (AMD EPYC, Intel Xeon).", "r²SCAN+rVV10 single point in our DFT code, with a search for lower electronic states, 13 runs (112 to 161 atoms): 45 to 398 s each on 16 vCPUs (AMD EPYC, AMD EPYC 9755, Intel Xeon, Intel Xeon 6975P-C, Intel Xeon Platinum 8488C).", "r²SCAN+rVV10 relaxation of a molecule in our DFT code, with the learned potential PET-MAD choosing the steps (49 atoms): 695 s on 16 vCPUs (Intel Xeon).", "r²SCAN+rVV10 single point of a molecule in our DFT code, with a search for lower electronic states (49 atoms): 124 s on 16 vCPUs (Intel Xeon).", "r²SCAN+rVV10 search for saddles and their ends in our DFT code, with the learned potential PET-MAD choosing the steps (161 atoms): 14,494 s on 16 vCPUs (Intel Xeon).", "search for the lowest product with the learned potential PET-MAD and D3(BJ) (161 atoms): 671 s on 16 vCPUs (Intel Xeon).", "r²SCAN+rVV10 relaxation of a molecule in our DFT code, with the learned potential PET-MAD choosing the steps, 2 runs (13 atoms): 27 to 31 s each on 8 vCPUs (AMD EPYC).", "r²SCAN+rVV10 single point of a molecule in our DFT code, with a search for lower electronic states, 2 runs (13 atoms): 27 to 37 s each on 8 vCPUs (AMD EPYC, Intel Xeon).", "rev-vdW-DF2 single point in our DFT code, with a search for lower electronic states, 3 runs (112 to 161 atoms): 35 to 133 s each on 16 vCPUs (AMD EPYC, Intel Xeon, Intel Xeon 6975P-C).", "RPBE single point in our DFT code, with a search for lower electronic states, 3 runs (112 to 161 atoms): 21 to 401 s each on 16 vCPUs (AMD EPYC, Intel Xeon, Intel Xeon 6975P-C).", "HSE06-D3(BJ) single point in our DFT code, with a search for lower electronic states (148 atoms): 771 s on 16 vCPUs (Intel Xeon Platinum 8375C).", "ωB97M-V single point in our DFT code, with a search for lower electronic states (148 atoms): 2,138 s on 16 vCPUs (AMD EPYC 9755).", "rev-vdW-DF2 single point of a molecule in our DFT code, with a search for lower electronic states (49 atoms): 64 s on 16 vCPUs (Intel Xeon).", "RPBE single point of a molecule in our DFT code, with a search for lower electronic states (49 atoms): 65 s on 16 vCPUs (Intel Xeon).", "HSE06-D3(BJ) single point of a molecule in our DFT code, with a search for lower electronic states (49 atoms): 200 s on 16 vCPUs (Intel Xeon 6975P-C).", "ωB97M-V single point of a molecule in our DFT code, with a search for lower electronic states (49 atoms): 764 s on 16 vCPUs (Intel Xeon 6975P-C).", "rev-vdW-DF2 single point of a molecule in our DFT code, with a search for lower electronic states (13 atoms): 27 s on 8 vCPUs (Intel Xeon).", "RPBE single point of a molecule in our DFT code, with a search for lower electronic states (13 atoms): 16 s on 8 vCPUs (Intel Xeon).", "HSE06-D3(BJ) single point of a molecule in our DFT code, with a search for lower electronic states (13 atoms): 33 s on 8 vCPUs (Intel Xeon).", "ωB97M-V single point of a molecule in our DFT code, with a search for lower electronic states (13 atoms): 69 s on 8 vCPUs (AMD EPYC).", "HSE06-D3(BJ) single point in our DFT code, with a search for lower electronic states (112 atoms): 17 s on one H200.", "ωB97M-V single point in our DFT code, with a search for lower electronic states (112 atoms): 28 s on one H200.", "rev-vdW-DF2 single points on 4 structures in our DFT code, with a search for lower electronic states (161 atoms): 891 s on 16 vCPUs (Intel Xeon).", "RPBE single points on 4 structures in our DFT code, with a search for lower electronic states (161 atoms): 417 s on 16 vCPUs (Intel Xeon).", "HSE06-D3(BJ) single points on 4 structures in our DFT code, with a search for lower electronic states (161 atoms): 2,179 s on 16 vCPUs (Intel Xeon 6975P-C).", "a run of our DFT code that needed more memory (148 atoms): 1,169 s on 16 vCPUs (Intel Xeon 6975P-C).", "ωB97M-V single points on 4 structures in our DFT code, with a search for lower electronic states (161 atoms): 239 s on one H100.", "r²SCAN+rVV10 force constants by finite differences in our DFT code, 7 runs (49 to 161 atoms): 254 to 3,649 s each on 16 vCPUs (AMD EPYC, Intel Xeon).", "r²SCAN+rVV10 force constants by finite differences in our DFT code (13 atoms): 217 s on 8 vCPUs (AMD EPYC).", "HSE06-D3(BJ) single point in our DFT code, with a search for lower electronic states (161 atoms): 20 s on one H100.", "ωB97M-V single point in our DFT code, with a search for lower electronic states (161 atoms): 61 s on one H100."]}